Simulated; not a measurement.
{"formula": "RbCuAuBr6", "space_group": "P1", "property": "relaxed structure and formation energy", "method": {"name": "r²SCAN+U+rVV10 (U = 3 eV on Cu)", "program": "dft", "known_error": "On oxides, oxysalts and halides of mono- and divalent Cu in our tests, each left out of the fit of its elements' energies, it missed measured formation enthalpies by 0.02 eV per atom on average. Its competing phases and elements may have used any of our builds. Put on one zero, their energies agreed within 0.13 meV per atom in nine of ten, but about one magnetic run in fifty ended in another state."}, "notes": ["DFT took every step of the relaxation. No distortion of lower symmetry was looked for, except any that an order of spins or orbitals brings, so the crystal may be unstable against one.", "The values with spin–orbit coupling rest on a further run, with no atom moved and the spins started along c. All the others leave it out.", "The hull is built from a list of measured and predicted phases of these elements, in the same method. Most of those were relaxed by a learned potential and then loosely by DFT, which in a few left the potential's cell as it was.", "The energies of the metals with a U, and of O₂, F₂ and Cl₂, each have a shift that is fitted to measured formation enthalpies.", "A label such as Br1 counts that element's sites, in the structure's order.", "The formation energy is relative to bcc Rb, Cu's fitted energy, fcc Au and solid Br₂.", "Our list of phases has no other structure of this formula, so none was compared.", "In our tests on five chlorides and bromides, the gap in r²SCAN with a U was up to 1.5 eV too narrow.", "r²SCAN+U+rVV10 can choose the wrong magnetic order, or give one to a crystal that really has none.", "Where Cu is beyond divalent, the gap and the moments can be false: r²SCAN with a U gave both to LaCuO₃, whose films are paramagnetic metals (Wang et al., arXiv:2504.07369, 2025)."], "caution": "Some of these results are doubtful; see the notes after them.", "values": {"formation_energy_eV_per_atom": -0.648, "energy_above_hull_meV_per_atom": 72, "band_gap_eV": 0.85, "gap_is_direct": false, "least_direct_gap_eV": 1.01, "density_g_per_cm3": 4.84, "volume_Å3_per_atom": 31.44, "magnetic_order": "ferromagnetic", "kind_of_order_is_decided_in_this_method": false, "net_moment_μB_per_formula_unit": 1.0, "formation_energy_with_spin_orbit_eV_per_atom": -0.648, "band_gap_with_spin_orbit_eV": 0.82, "dimensions_of_bonding": 3, "is_polar": true, "nearest_neighbours_Å": {"Cu–Br": 2.35, "Au–Br": 2.42, "Rb–Br": 3.43}, "neighbours": {"Rb": "10 Br at 3.43 to 4.21 Å and 2 Cu at 3.89 and 4.08 Å [1 more Br at 4.62 Å]", "Cu": "4 Br (2 at 2.35, 1 at 2.42 and 1 at 2.44 Å) [CuBr₄, with angles of 89 to 152°]", "Au": "4 Br at 2.42 to 2.50 Å [AuBr₄ square, angles 86 to 93°]", "Br1": "1 Cu at 2.35 Å and 2 Rb at 3.45 and 3.72 Å", "Br2 and Br5": "1 Cu at 2.42 to 2.44 Å, 1 Au at 2.47 to 2.50 Å (Cu–Br–Au 91 to 92°) and 1 Rb at 3.84 to 4.21 Å", "Br3": "1 Au at 2.43 Å and 2 Rb at 3.52 and 3.86 Å", "Br4": "1 Cu at 2.35 Å and 3 Rb (1 at 3.44, 1 at 3.62 and 1 at 3.96 Å)", "Br6": "1 Au at 2.42 Å and 1 Rb at 3.43 Å"}, "shortest_distances_of_other_pairs_Å": {"Cu–Au": 3.51}, "lowest_mixture_of_other_formulas": [{"formula": "RbAuBr4", "space_group": "P2_1/c", "share_of_atoms": 0.667, "formation_energy_eV_per_atom": -0.855, "structure_is_from": "the Materials Project"}, {"formula": "CuBr2", "space_group": "C2/m", "share_of_atoms": 0.333, "formation_energy_eV_per_atom": -0.451, "structure_is_from": "the Materials Project"}], "energy_above_that_mixture_meV_per_atom": 72}, "structure": {"cell": {"a": 5.914, "b": 6.236, "c": 8.275, "alpha": 92.13, "beta": 93.06, "gamma": 111.51}, "sites": [["Rb", "1a", 0, 0, 0], ["Cu", "1a", 0.7675, 0.4513, 0.2463], ["Au", "1a", 0.4308, 0.5237, 0.5668], ["Br", "1a", 0.1794, 0.5965, 0.1866], ["Br", "1a", 0.4293, 0.1924, 0.3863], ["Br", "1a", 0.4595, 0.8498, 0.7489], ["Br", "1a", 0.6073, 0.329, -0.0223], ["Br", "1a", 0.8257, 0.7471, 0.4597], ["Br", "1a", 1.0349, 0.3047, 0.6595]], "relaxed_in": "r²SCAN+U+rVV10 (U = 3 eV on Cu)", "before_relaxation": {"source": "a calculated one from the Alexandria database", "space_group": "P1", "cell": {"a": 6.392, "b": 6.839, "c": 8.945, "alpha": 94.65, "beta": 94.42, "gamma": 109.22}, "sites": [["Rb", "1a", 0, 0, 0], ["Cu", "1a", 0.6754, 0.4537, 0.3181], ["Au", "1a", 0.3546, 0.5221, 0.6292], ["Br", "1a", 0.0294, 0.6576, 0.2607], ["Br", "1a", 0.3379, 0.246, 0.4203], ["Br", "1a", 0.4159, 0.8027, 0.8375], ["Br", "1a", 0.5868, 0.2131, 0.0961], ["Br", "1a", 0.7072, 0.7209, 0.529], ["Br", "1a", 0.9937, 0.3138, 0.7064]]}}, "notes_on_the_results": {"notes": ["The lowest orders that were compared lie within 1 meV per magnetic atom of each other, so in this method the crystal would order only below about 10 K, if at all, unless other pairs of spins couple more strongly.", "The crystal's relaxation moved far from the starting structure.", "Through its 4 Br, Cu shares an edge with 1 Au. Through its 4 Br, Au shares an edge with 1 Cu. That count leaves out Rb.", "Started from a learned potential's guess instead, DFT relaxes the crystal into another form, which isn't clearly lower.", "The magnetic order is undecided, since the lowest states are too close to rank with confidence.", "The gap depends on the order: in r²SCAN+U+rVV10 and on the same k-points, another state, with opposed spins and no net moment, has a gap that is 0.07 eV wider.", "Occupations of the d shells' natural orbitals, out of 1 for each spin, with U = 3 eV on Cu: Cu, majority 1.00 × 3, 0.99 × 2 and minority 1.00 × 3, 0.99, 0.58.", "The electrons with a U may settle in several states, and this is the lowest that a search found in this cell.", "The band gap runs from the top of the valence bands at a point near k = (−0.57, 0.35, 0.43) in the majority spin to the bottom of the conduction bands at a point near k = (−0.09, 0.3, 0.02) in the other. The least direct gap within one spin lies at a point near k = (0.04, −0.19, 0.3). Here k is in the reciprocal axes of the conventional cell."]}, "run_times": {"relaxation_and_ground_state": ["The learned potential PET-MAD, first guess at the structure, which DFT may not use (9 atoms): 16 s on 4 vCPUs (Intel Xeon).", "r²SCAN+U+rVV10 single point, 41 runs (spin-polarised): from 5 s (9 atoms, 30 k-points) to 55 s (9 atoms, 192 k-points) on 16 vCPUs, summing to 17 min.", "r²SCAN+U+rVV10 single point, 4 runs (9 atoms, light settings): from 27 s (75 k-points) to 30 s (72 k-points) on 4 vCPUs (Intel Xeon), summing to 1.9 min.", "r²SCAN+U+rVV10 search for the lowest filling of the orbitals, 4 runs (spin-polarised, light settings): from 42 s (9 atoms, 12 k-points) to 74 s (18 atoms, 6 k-points) on 4 vCPUs (Intel Xeon), summing to 3.5 min.", "r²SCAN+U+rVV10 relaxation, 5 runs (9 atoms, spin-polarised): from 21 s (40 k-points, 2 steps) to 92 s (60 k-points, 14 steps) on 16 vCPUs (Intel Xeon), summing to 3.5 min.", "r²SCAN+U+rVV10 single point with band energies, 4 runs (9 atoms, spin-polarised): from 17 s (48 k-points, bands at 23 k-points) to 80 s (168 k-points, bands at 269 k-points) on 16 vCPUs, summing to 2.6 min.", "r²SCAN+U+rVV10+SOC single point with band energies (9 atoms, 48 k-points, bands at 23 k-points): 53 s on 16 vCPUs (Intel Xeon).", "Together these used 6.9 vCPU-hours."]}}